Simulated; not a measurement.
{"material": "amorphous Al₀.₉Sr₀.₁O₁.₄₅ on Si", "family": "amorphous insulators on silicon, germanium and other cubic channels", "design": {"channel": "Si", "host": "Al", "guest": "Sr", "share": 0.1, "nitrogen": 0}, "what": "one periodic stack of amorphous Al₀.₉Sr₀.₁O₁.₄₅ and Si(001), with two interfaces", "formula": "Al48Sr5O93Si88", "method": "A stack is periodic, with two abrupt interfaces on Si(001), and has no native oxide, interlayer, hydrogen or fixed charge. The insulator has just enough extra anions to take the electrons of the faces' cut bonds. The insulator was melted and quenched between the faces by the learned potential PET-MAD, with every mass set to 25 u, under restraints that keep the channel whole, its back bonds free of anions, the anions apart and the film unpolarised. Then r²SCAN relaxed it for up to about eight steps at one k-point, with the channel's inner planes held, and lined up the two sides by the potentials at their atoms. The insulator's edges are medians over 6 cells of the glass alone, which PET-MAD quenched and r²SCAN relaxed. They are from PBE0 with 1/ε∞ of exact exchange, in one snapshot of PET-MAD's zero-point and 300 K vibrations. The channel's edges are HSE06's at r²SCAN's lattice, with the valence edge raised as spin–orbit coupling raises r²SCAN's. The code is our DFT code, but for the channel's lattice and spin–orbit shift and the glass's ε∞, which are VASP's.", "check_against_measurements": {"summary": "This method failed its check, against internal photoemission from one group on 12 channels and photoemission from seven groups on silicon. Between channels, a change in the insulator's conduction edge over the channel's valence edge was 0.68 eV off (root mean square), where 0.5 was allowed and predicting no change gives 0.70. A change of insulator was 0.69 eV off for electrons, against 0.64, and 0.87 for holes, against 0.92. Without silica, both were about twice as far off as predicting no change. Against internal photoemission, the conduction edges of insulators other than silica lay 0.5 eV too low on silicon, on average, and 0.5 eV too high on germanium. Barriers for holes were 0.7 eV too high on average, and Al₂O₃'s and HfO₂'s on silicon 0.9 to 2.3 eV too high. Nine of the alloy channels weren't compared, SiGe among them. The channel's gap, which the barrier for electrons subtracts, is unchecked, as are the density, the permittivity and the bonds.", "properties": {}}, "caveats": ["The potential feels no long-range field, and it sets where the ions near the interface end up, and so the interface's dipole. Melting eight pairs again in r²SCAN moved their mean barriers by up to 0.7 eV, and the standard errors leave that out.", "A stack has a gap if r²SCAN gives it over 0.3 eV at its one k-point. The others are averaged in, and the mean is unsound if they are the majority.", "By our own rule, a cell is partly crystallised if its cations' strongest Bragg peak is over half a perfect crystal's. Glassy ones have 0.15 to 0.4 of it, and some lie between.", "The hybrid's gaps of these glasses can miss those of real films by about 2 eV either way. Silica's is 9.9 eV against a measured 8.9 (Afanas'ev and Stesmans, 2000)."], "why_null": "On silicon, melts by this potential put the conduction edges of Al₂O₃, AlN and ZrO₂ 0.9 to 1.7 eV below those from internal photoemission, so such melts' barriers are left null where the cations are mostly Al or mostly Zr.", "against_photoemission": "This very pair wasn't compared. In the check's Al₂O₃ on Si, the insulator's conduction edge over the channel's valence edge is 1.37 eV below the median of 4 series of measurements (whose values span 0.6 eV), and the barrier for holes is 1.87 eV above the median of 6 series of measurements (whose values span 1.0 eV). This design may miss by another amount.", "this_stack": {"electron_barrier_ev": null, "hole_barrier_ev": null, "r2scan_gap_at_one_k_point_ev": 0.693}, "mean_of_all_stacks": {"electron_barrier_ev": null, "hole_barrier_ev": null, "percent_with_a_gap": 100.0}, "partly_crystallised": false, "strongest_bragg_peak_of_the_cations": 0.23, "mean_atom_of_the_channel_faces": {"bonds_to_insulator_anions": 1.938, "bonds_to_insulator_cations": 0.0, "bonds_along_the_face": 0.0, "share_with_under_four_bonds": 0.062}, "largest_force_left_ev_angstrom": 0.034, "quench_ps": 13.8, "structure_from_learned_potential": {"lattice_angstrom": [[10.88, 0.0, 0.0], [0.0, 10.88, 0.0], [0.0, 0.0, 31.18]], "sites_fractional": [["Si", 0.0236, 0.0281, 0.4379], ["Si", 0.2454, 0.224, 0.4442], ["Si", 0.9673, 0.4654, 0.4238], ["Si", 0.2717, 0.7729, 0.4367], ["Si", 0.4892, 0.9644, 0.4312], ["Si", 0.7576, 0.2788, 0.4372], ["Si", 0.5184, 0.5312, 0.4478], ["Si", 0.7236, 0.7362, 0.4305], ["Si", 0.1376, 0.3668, 0.3964], ["Si", 0.3809, 0.1241, 0.3954], ["Si", 0.1267, 0.8809, 0.3946], ["Si", 0.3762, 0.6234, 0.3966], ["Si", 0.6164, 0.3865, 0.3962], ["Si", 0.8719, 0.1298, 0.396], ["Si", 0.6204, 0.8659, 0.3841], ["Si", 0.8741, 0.63, 0.3911], ["Si", 0.9995, 0.2502, 0.3505], ["Si", 0.2524, 0.0029, 0.3498], ["Si", 0.0047, 0.7546, 0.3498], ["Si", 0.2514, 0.5008, 0.3515], ["Si", 0.5013, 0.253, 0.3511], ["Si", 0.7526, 0.0032, 0.3493], ["Si", 0.4913, 0.7401, 0.3465], ["Si", 0.7462, 0.4993, 0.3492], ["Si", 0.125, 0.125, 0.3053], ["Si", 0.375, 0.375, 0.3053], ["Si", 0.125, 0.625, 0.3053], ["Si", 0.375, 0.875, 0.3053], ["Si", 0.625, 0.125, 0.3053], ["Si", 0.875, 0.375, 0.3053], ["Si", 0.625, 0.625, 0.3053], ["Si", 0.875, 0.875, 0.3053], ["Si", 0.0, 0.0, 0.2617], ["Si", 0.25, 0.25, 0.2617], ["Si", 0.0, 0.5, 0.2617], ["Si", 0.25, 0.75, 0.2617], ["Si", 0.5, 0.0, 0.2617], ["Si", 0.75, 0.25, 0.2617], ["Si", 0.5, 0.5, 0.2617], ["Si", 0.75, 0.75, 0.2617], ["Si", 0.125, 0.375, 0.2181], ["Si", 0.375, 0.125, 0.2181], ["Si", 0.125, 0.875, 0.2181], ["Si", 0.375, 0.625, 0.2181], ["Si", 0.625, 0.375, 0.2181], ["Si", 0.875, 0.125, 0.2181], ["Si", 0.625, 0.875, 0.2181], ["Si", 0.875, 0.625, 0.2181], ["Si", 0.0, 0.25, 0.1745], ["Si", 0.25, 0.0, 0.1745], ["Si", 0.0, 0.75, 0.1745], ["Si", 0.25, 0.5, 0.1745], ["Si", 0.5, 0.25, 0.1745], ["Si", 0.75, 0.0, 0.1745], ["Si", 0.5, 0.75, 0.1745], ["Si", 0.75, 0.5, 0.1745], ["Si", 0.125, 0.125, 0.1308], ["Si", 0.375, 0.375, 0.1308], ["Si", 0.125, 0.625, 0.1308], ["Si", 0.375, 0.875, 0.1308], ["Si", 0.625, 0.125, 0.1308], ["Si", 0.875, 0.375, 0.1308], ["Si", 0.625, 0.625, 0.1308], ["Si", 0.875, 0.875, 0.1308], ["Si", 0.9964, 0.0009, 0.0878], ["Si", 0.2448, 0.2604, 0.086], ["Si", 0.9994, 0.4987, 0.0853], ["Si", 0.2496, 0.7534, 0.0878], ["Si", 0.5003, 0.998, 0.0867], ["Si", 0.757, 0.2483, 0.0888], ["Si", 0.4964, 0.503, 0.0873], ["Si", 0.7546, 0.7506, 0.0857], ["Si", 0.1212, 0.3829, 0.0366], ["Si", 0.3736, 0.1315, 0.0466], ["Si", 0.1223, 0.8778, 0.0455], ["Si", 0.3766, 0.6368, 0.0431], ["Si", 0.6357, 0.38, 0.049], ["Si", 0.8815, 0.1296, 0.0424], ["Si", 0.6267, 0.8729, 0.0418], ["Si", 0.8836, 0.6282, 0.0404], ["Si", 0.0245, 0.2239, 0.9926], ["Si", 0.2327, 0.0208, 0.0062], ["Si", 0.0259, 0.7428, 0.9964], ["Si", 0.2357, 0.5387, 0.9985], ["Si", 0.5267, 0.2368, 0.0093], ["Si", 0.7341, 0.0214, 0.0024], ["Si", 0.5254, 0.729, 0.9967], ["Si", 0.7348, 0.5187, 0.0012], ["O", 0.6938, 0.8134, 0.6363], ["O", 0.7827, 0.4633, 0.9566], ["O", 0.3386, 0.1979, 0.828], ["Al", 0.3631, 0.2405, 0.541], ["O", 0.0038, 0.6742, 0.7633], ["Al", 0.2223, 0.732, 0.5346], ["O", 0.7695, 0.787, 0.5509], ["Al", 0.0014, 0.0345, 0.6166], ["O", 0.1968, 0.3946, 0.6297], ["O", 0.4785, 0.509, 0.497], ["Al", 0.7334, 0.2384, 0.8345], ["O", 0.3342, 0.6383, 0.5655], ["Al", 0.4627, 0.5315, 0.5535], ["O", 0.0124, 0.1959, 0.6083], ["O", 0.5086, 0.7432, 0.8593], ["O", 0.6301, 0.6318, 0.4494], ["O", 0.2269, 0.0571, 0.8945], ["Al", 0.6275, 0.7595, 0.5856], ["O", 0.5096, 0.3123, 0.9645], ["O", 0.1119, 0.8931, 0.7291], ["O", 0.7266, 0.4956, 0.6528], ["O", 0.9657, 0.2502, 0.9451], ["O", 0.6722, 0.9505, 0.8688], ["O", 0.3034, 0.9395, 0.9717], ["Al", 0.958, 0.8046, 0.7365], ["Al", 0.3117, 0.9399, 0.9168], ["Al", 0.1302, 0.0208, 0.7645], ["Al", 0.1592, 0.4976, 0.8626], ["Al", 0.346, 0.7906, 0.6055], ["Al", 0.5612, 0.7903, 0.67], ["O", 0.4904, 0.7447, 0.6217], ["Sr", 0.6803, 0.0747, 0.656], ["Al", 0.2608, 0.4509, 0.7789], ["Al", 0.5295, 0.838, 0.811], ["O", 0.9569, 0.3884, 0.7604], ["Sr", 0.2073, 0.7434, 0.7904], ["O", 0.1329, 0.127, 0.4502], ["Al", 0.7971, 0.3437, 0.662], ["Al", 0.8502, 0.8737, 0.9231], ["Sr", 0.0895, 0.593, 0.6242], ["O", 0.6836, 0.857, 0.793], ["O", 0.3225, 0.57, 0.7503], ["O", 0.9111, 0.9191, 0.7809], ["O", 0.0045, 0.766, 0.6763], ["O", 0.6951, 0.2703, 0.6969], ["Sr", 0.8279, 0.5741, 0.89], ["Al", 0.2211, 0.2038, 0.8715], ["O", 0.1503, 0.9971, 0.6398], ["O", 0.583, 0.2094, 0.8621], ["O", 0.8775, 0.6878, 0.6118], ["Al", 0.094, 0.9775, 0.8663], ["Al", 0.8511, 0.8079, 0.6565], ["O", 0.621, 0.6134, 0.9928], ["Al", 0.5443, 0.0487, 0.8627], ["Al", 0.9279, 0.7879, 0.566], ["Al", 0.4295, 0.9716, 0.5575], ["O", 0.1912, 0.8374, 0.8967], ["O", 0.2139, 0.3289, 0.7474], ["O", 0.0737, 0.7212, 0.557], ["O", 0.5769, 0.9929, 0.4726], ["Al", 0.4458, 0.5793, 0.8523], ["O", 0.2183, 0.7138, 0.4799], ["Al", 0.873, 0.0742, 0.7664], ["Al", 0.8027, 0.9347, 0.8301], ["O", 0.6043, 0.4625, 0.7351], ["Al", 0.7772, 0.5511, 0.6008], ["O", 0.8056, 0.8017, 0.7131], ["O", 0.406, 0.9699, 0.6147], ["O", 0.9661, 0.9822, 0.4819], ["O", 0.7409, 0.0304, 0.5278], ["O", 0.5037, 0.456, 0.8872], ["Al", 0.0473, 0.2899, 0.7309], ["Al", 0.9665, 0.5302, 0.7832], ["O", 0.3542, 0.2035, 0.6583], ["O", 0.9089, 0.2104, 0.5314], ["O", 0.7333, 0.7651, 0.9138], ["O", 0.3794, 0.8743, 0.4496], ["O", 0.5437, 0.6583, 0.7022], ["O", 0.2751, 0.1579, 0.5767], ["Al", 0.4681, 0.6326, 0.7534], ["O", 0.1339, 0.1216, 0.9864], ["Al", 0.6215, 0.1182, 0.5054], ["Al", 0.0831, 0.2912, 0.646], ["O", 0.7732, 0.2485, 0.6167], ["O", 0.4927, 0.7698, 0.9487], ["Al", 0.355, 0.355, 0.6281], ["O", 0.4587, 0.4403, 0.6567], ["Al", 0.1366, 0.8602, 0.6726], ["O", 0.1472, 0.6547, 0.9731], ["O", 0.4837, 0.0023, 0.8121], ["O", 0.5554, 0.8667, 0.5476], ["Al", 0.5806, 0.8242, 0.9036], ["Al", 0.4132, 0.3966, 0.9318], ["Al", 0.4375, 0.3156, 0.8539], ["O", 0.1271, 0.5127, 0.8076], ["O", 0.1236, 0.3468, 0.8779], ["O", 0.9259, 0.9166, 0.8732], ["O", 0.798, 0.1014, 0.8165], ["O", 0.2845, 0.6046, 0.8765], ["O", 0.4098, 0.3766, 0.5713], ["O", 0.3064, 0.4863, 0.9572], ["O", 0.6698, 0.3264, 0.7933], ["O", 0.459, 0.221, 0.7462], ["Al", 0.9037, 0.0547, 0.5263], ["Al", 0.8892, 0.2832, 0.5792], ["O", 0.1528, 0.9521, 0.8144], ["Al", 0.2903, 0.0811, 0.6248], ["O", 0.7891, 0.9954, 0.9547], ["O", 0.2391, 0.7646, 0.6458], ["O", 0.8361, 0.3067, 0.8711], ["O", 0.9578, 0.3511, 0.6765], ["Al", 0.6898, 0.8813, 0.5128], ["O", 0.676, 0.2431, 0.4786], ["O", 0.7662, 0.8223, 0.4685], ["O", 0.0162, 0.1397, 0.757], ["O", 0.8883, 0.9678, 0.6482], ["O", 0.345, 0.2838, 0.9001], ["O", 0.2752, 0.0797, 0.7476], ["O", 0.3611, 0.4373, 0.8243], ["O", 0.4846, 0.1218, 0.5371], ["O", 0.9635, 0.9543, 0.568], ["O", 0.3014, 0.8662, 0.5539], ["O", 0.8173, 0.5441, 0.8087], ["Al", 0.1703, 0.6854, 0.9119], ["O", 0.1375, 0.2075, 0.6896], ["O", 0.4659, 0.9622, 0.9012], ["O", 0.0533, 0.594, 0.8901], ["O", 0.306, 0.2652, 0.4889], ["O", 0.6269, 0.1289, 0.9933], ["O", 0.4277, 0.7762, 0.775], ["O", 0.5699, 0.9128, 0.7047], ["Al", 0.6022, 0.2965, 0.7401], ["Al", 0.394, 0.113, 0.784], ["Al", 0.2917, 0.2157, 0.7132], ["Sr", 0.7261, 0.2599, 0.938], ["Al", 0.6994, 0.9036, 0.738], ["O", 0.0519, 0.1394, 0.861], ["O", 0.6234, 0.59, 0.5754], ["O", 0.5487, 0.5766, 0.8033], ["O", 0.966, 0.7997, 0.9537], ["Al", 0.6794, 0.4925, 0.7868], ["O", 0.8698, 0.3794, 0.4492], ["Al", 0.5811, 0.5099, 0.6802], ["O", 0.8903, 0.4458, 0.5853], ["O", 0.753, 0.0551, 0.7318], ["Al", 0.9855, 0.2615, 0.8879]]}, "structure_after_r2scan": {"lattice_angstrom": [[10.88, 0.0, 0.0], [0.0, 10.88, 0.0], [0.0, 0.0, 31.18]], "sites_fractional": [["Si", 0.0211, 0.0234, 0.4369], ["Si", 0.2429, 0.217, 0.4435], ["Si", 0.9636, 0.4575, 0.4225], ["Si", 0.2698, 0.7712, 0.4351], ["Si", 0.4886, 0.9591, 0.43], ["Si", 0.7549, 0.2731, 0.4372], ["Si", 0.5179, 0.5288, 0.4448], ["Si", 0.7239, 0.7312, 0.4286], ["Si", 0.1384, 0.3636, 0.3968], ["Si", 0.3816, 0.1214, 0.3955], ["Si", 0.1247, 0.8787, 0.3938], ["Si", 0.3742, 0.6213, 0.396], ["Si", 0.6159, 0.3828, 0.396], ["Si", 0.8701, 0.1265, 0.3961], ["Si", 0.6209, 0.8629, 0.3831], ["Si", 0.8752, 0.6259, 0.3903], ["Si", 0.9971, 0.2484, 0.3506], ["Si", 0.2517, 0.0015, 0.3496], ["Si", 0.0039, 0.7527, 0.3491], ["Si", 0.2498, 0.4988, 0.3509], ["Si", 0.5001, 0.2513, 0.3507], ["Si", 0.7516, 0.0019, 0.3487], ["Si", 0.4899, 0.7386, 0.3459], ["Si", 0.7446, 0.4965, 0.3487], ["Si", 0.125, 0.125, 0.3053], ["Si", 0.375, 0.375, 0.3053], ["Si", 0.125, 0.625, 0.3053], ["Si", 0.375, 0.875, 0.3053], ["Si", 0.625, 0.125, 0.3053], ["Si", 0.875, 0.375, 0.3053], ["Si", 0.625, 0.625, 0.3053], ["Si", 0.875, 0.875, 0.3053], ["Si", 0.0, 0.0, 0.2617], ["Si", 0.25, 0.25, 0.2617], ["Si", 0.0, 0.5, 0.2617], ["Si", 0.25, 0.75, 0.2617], ["Si", 0.5, 0.0, 0.2617], ["Si", 0.75, 0.25, 0.2617], ["Si", 0.5, 0.5, 0.2617], ["Si", 0.75, 0.75, 0.2617], ["Si", 0.125, 0.375, 0.2181], ["Si", 0.375, 0.125, 0.2181], ["Si", 0.125, 0.875, 0.2181], ["Si", 0.375, 0.625, 0.2181], ["Si", 0.625, 0.375, 0.2181], ["Si", 0.875, 0.125, 0.2181], ["Si", 0.625, 0.875, 0.2181], ["Si", 0.875, 0.625, 0.2181], ["Si", 0.0, 0.25, 0.1745], ["Si", 0.25, 0.0, 0.1745], ["Si", 0.0, 0.75, 0.1745], ["Si", 0.25, 0.5, 0.1745], ["Si", 0.5, 0.25, 0.1745], ["Si", 0.75, 0.0, 0.1745], ["Si", 0.5, 0.75, 0.1745], ["Si", 0.75, 0.5, 0.1745], ["Si", 0.125, 0.125, 0.1308], ["Si", 0.375, 0.375, 0.1308], ["Si", 0.125, 0.625, 0.1308], ["Si", 0.375, 0.875, 0.1308], ["Si", 0.625, 0.125, 0.1308], ["Si", 0.875, 0.375, 0.1308], ["Si", 0.625, 0.625, 0.1308], ["Si", 0.875, 0.875, 0.1308], ["Si", 0.9971, 0.999, 0.0875], ["Si", 0.2457, 0.2582, 0.086], ["Si", 0.0002, 0.4969, 0.0854], ["Si", 0.25, 0.7518, 0.0876], ["Si", 0.501, 0.9967, 0.0868], ["Si", 0.7573, 0.2471, 0.0886], ["Si", 0.4974, 0.5013, 0.0873], ["Si", 0.7546, 0.7495, 0.0856], ["Si", 0.1196, 0.3774, 0.0364], ["Si", 0.372, 0.1275, 0.0466], ["Si", 0.1211, 0.8737, 0.045], ["Si", 0.3751, 0.6321, 0.0427], ["Si", 0.6342, 0.376, 0.0485], ["Si", 0.8792, 0.1252, 0.0419], ["Si", 0.624, 0.869, 0.0415], ["Si", 0.8823, 0.6241, 0.0406], ["Si", 0.0227, 0.2176, 0.9926], ["Si", 0.2318, 0.0166, 0.0058], ["Si", 0.0238, 0.7369, 0.9963], ["Si", 0.2344, 0.5315, 0.9984], ["Si", 0.5251, 0.2315, 0.0094], ["Si", 0.732, 0.0161, 0.0018], ["Si", 0.5237, 0.7227, 0.9966], ["Si", 0.7343, 0.5141, 0.0009], ["O", 0.6904, 0.7974, 0.6348], ["O", 0.7803, 0.4591, 0.9558], ["O", 0.3341, 0.1813, 0.8286], ["Al", 0.3645, 0.2326, 0.5402], ["O", 0.0003, 0.658, 0.7611], ["Al", 0.2178, 0.7237, 0.533], ["O", 0.7697, 0.7768, 0.549], ["Al", 0.0028, 0.0192, 0.6155], ["O", 0.1914, 0.3807, 0.63], ["O", 0.4771, 0.5041, 0.4939], ["Al", 0.7299, 0.2227, 0.8334], ["O", 0.3296, 0.6211, 0.5627], ["Al", 0.4642, 0.5182, 0.5504], ["O", 0.0105, 0.1801, 0.6072], ["O", 0.5077, 0.7268, 0.8582], ["O", 0.6288, 0.6299, 0.4482], ["O", 0.2243, 0.0414, 0.8935], ["Al", 0.6287, 0.7467, 0.5833], ["O", 0.5046, 0.3059, 0.9646], ["O", 0.1095, 0.8775, 0.7275], ["O", 0.7203, 0.4783, 0.6511], ["O", 0.9624, 0.2435, 0.9451], ["O", 0.6687, 0.9352, 0.867], ["O", 0.3041, 0.9361, 0.9715], ["Al", 0.955, 0.7893, 0.7347], ["Al", 0.3096, 0.9261, 0.9167], ["Al", 0.1243, 0.0036, 0.7641], ["Al", 0.1573, 0.4832, 0.8616], ["Al", 0.3381, 0.746, 0.6029], ["Al", 0.5569, 0.7729, 0.6682], ["O", 0.4872, 0.7362, 0.6187], ["Sr", 0.6652, 0.0607, 0.6536], ["Al", 0.2556, 0.4346, 0.7784], ["Al", 0.5265, 0.8204, 0.8095], ["O", 0.9524, 0.3734, 0.7588], ["Sr", 0.2048, 0.7268, 0.7879], ["O", 0.1307, 0.1204, 0.4502], ["Al", 0.7914, 0.3266, 0.6606], ["Al", 0.845, 0.864, 0.9227], ["Sr", 0.0777, 0.5721, 0.6245], ["O", 0.6802, 0.8414, 0.7915], ["O", 0.3189, 0.5509, 0.749], ["O", 0.9068, 0.9037, 0.779], ["O", 0.002, 0.7512, 0.6745], ["O", 0.6863, 0.256, 0.6951], ["Sr", 0.8276, 0.5664, 0.8892], ["Al", 0.2164, 0.1889, 0.8719], ["O", 0.1556, 0.9813, 0.6378], ["O", 0.5784, 0.1943, 0.8602], ["O", 0.8726, 0.6729, 0.6102], ["Al", 0.0909, 0.9623, 0.8661], ["Al", 0.848, 0.7937, 0.6549], ["O", 0.6211, 0.6091, 0.9926], ["Al", 0.5406, 0.0331, 0.8615], ["Al", 0.9261, 0.7759, 0.565], ["Al", 0.4355, 0.9529, 0.5591], ["O", 0.1899, 0.8222, 0.8977], ["O", 0.2068, 0.3119, 0.748], ["O", 0.0714, 0.7081, 0.5564], ["O", 0.5786, 0.9836, 0.4712], ["Al", 0.4436, 0.564, 0.851], ["O", 0.2153, 0.7132, 0.4785], ["Al", 0.8671, 0.0586, 0.7646], ["Al", 0.799, 0.9196, 0.8287], ["O", 0.5962, 0.4469, 0.7338], ["Al", 0.7728, 0.5354, 0.5998], ["O", 0.8028, 0.7864, 0.7114], ["O", 0.4275, 0.9835, 0.6139], ["O", 0.9644, 0.9739, 0.4807], ["O", 0.7381, 0.0207, 0.5276], ["O", 0.4996, 0.441, 0.8862], ["Al", 0.0424, 0.2729, 0.7304], ["Al", 0.9628, 0.5148, 0.7818], ["O", 0.3543, 0.1886, 0.6629], ["O", 0.9081, 0.1993, 0.5301], ["O", 0.7297, 0.7538, 0.9138], ["O", 0.3778, 0.8712, 0.4487], ["O", 0.5352, 0.6386, 0.6987], ["O", 0.2849, 0.1818, 0.5855], ["Al", 0.4657, 0.6118, 0.7513], ["O", 0.1329, 0.1164, 0.9851], ["Al", 0.6178, 0.1079, 0.5049], ["Al", 0.0795, 0.2752, 0.6455], ["O", 0.7696, 0.2322, 0.6151], ["O", 0.4886, 0.7588, 0.9482], ["Al", 0.3473, 0.3291, 0.624], ["O", 0.4536, 0.4185, 0.6522], ["Al", 0.136, 0.8435, 0.6709], ["O", 0.1435, 0.6461, 0.9736], ["O", 0.4787, 0.984, 0.8114], ["O", 0.5558, 0.8501, 0.5448], ["Al", 0.5771, 0.8108, 0.9027], ["Al", 0.4076, 0.3865, 0.9311], ["Al", 0.432, 0.3005, 0.8536], ["O", 0.1224, 0.4988, 0.8067], ["O", 0.1198, 0.3324, 0.8764], ["O", 0.9212, 0.9008, 0.8721], ["O", 0.7938, 0.0858, 0.815], ["O", 0.2828, 0.591, 0.8746], ["O", 0.4151, 0.3688, 0.5676], ["O", 0.3023, 0.481, 0.9559], ["O", 0.6705, 0.3106, 0.7914], ["O", 0.4554, 0.2054, 0.7481], ["Al", 0.9015, 0.0437, 0.5255], ["Al", 0.887, 0.2686, 0.5785], ["O", 0.1463, 0.9338, 0.8138], ["Al", 0.2992, 0.0721, 0.6268], ["O", 0.7847, 0.9872, 0.9539], ["O", 0.2357, 0.7418, 0.645], ["O", 0.8312, 0.2908, 0.8705], ["O", 0.9517, 0.3346, 0.675], ["Al", 0.6902, 0.8716, 0.5107], ["O", 0.6732, 0.2339, 0.4783], ["O", 0.7697, 0.8151, 0.4669], ["O", 0.0112, 0.1231, 0.7563], ["O", 0.8879, 0.9518, 0.6461], ["O", 0.3396, 0.2714, 0.9003], ["O", 0.2696, 0.0641, 0.7485], ["O", 0.3552, 0.4212, 0.8238], ["O", 0.4762, 0.1061, 0.5349], ["O", 0.9641, 0.9418, 0.5663], ["O", 0.3027, 0.8508, 0.5576], ["O", 0.8139, 0.5297, 0.8074], ["Al", 0.1715, 0.6695, 0.9115], ["O", 0.1318, 0.1913, 0.6893], ["O", 0.4632, 0.9474, 0.9001], ["O", 0.0534, 0.5791, 0.8902], ["O", 0.3002, 0.2549, 0.4892], ["O", 0.6245, 0.1237, 0.9925], ["O", 0.4269, 0.7558, 0.7735], ["O", 0.5656, 0.8935, 0.7033], ["Al", 0.5969, 0.2802, 0.7394], ["Al", 0.3891, 0.0965, 0.7845], ["Al", 0.2851, 0.2001, 0.7144], ["Sr", 0.7223, 0.2567, 0.9378], ["Al", 0.6954, 0.8875, 0.7363], ["O", 0.047, 0.1239, 0.8621], ["O", 0.6221, 0.578, 0.5734], ["O", 0.5452, 0.5582, 0.8021], ["O", 0.9614, 0.7917, 0.9537], ["Al", 0.6765, 0.476, 0.7853], ["O", 0.8666, 0.3755, 0.4493], ["Al", 0.5725, 0.488, 0.6776], ["O", 0.8875, 0.4314, 0.5846], ["O", 0.7482, 0.0387, 0.7296], ["Al", 0.9814, 0.2486, 0.8876]]}, "definitions": "The barrier for holes is the channel's valence edge less the insulator's, and that for electrons is the insulator's conduction edge less the channel's. By our own rule, the glass's valence edge passes over one filled level for every 20 anions, which in oxides usually puts it 0.2 to 0.7 eV under the highest, and with nitrogen can put it further. Its conduction edge passes over up to as many empty levels that are spread over fewer than ten atoms.", "run_times": ["r²SCAN and HSE06 on the channel's crystal in our DFT code (8 atoms): 26 s on 16 vCPUs (Intel Xeon).", "melt, quench and vibrations of the glass with PET-MAD, 6 runs (120 atoms): 1,367 to 4,129 s each on 4 vCPUs (AMD EPYC, Intel Xeon).", "r²SCAN relaxation of the glass in our DFT code, 6 runs (120 atoms): 89 to 369 s each on 16 vCPUs (AMD EPYC, Intel Xeon).", "levels of the glass in our DFT code, once with HSE06 and twice with dielectric-dependent PBE0, 6 runs (120 atoms): 145 to 418 s each on 16 vCPUs (AMD EPYC, Intel Xeon).", "melt and quench of the insulator on the channel with PET-MAD, 10 runs (234 atoms): 518 to 1,430 s each on 16 vCPUs (AMD EPYC, Intel Xeon).", "r²SCAN relaxation of the stack in our DFT code, 10 runs (234 atoms): 110 to 267 s each on 16 vCPUs (Intel Xeon)."]}